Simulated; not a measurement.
{"formula": "Sr8Cu3In4N5", "space_group": "Immm", "property": "pair of antisites", "of": {"defect": "two of Cu, In and Sr on each other's sites", "charge": 0}, "method": {"name": "r²SCAN supercell, relaxed in a fixed cell", "program": "dft", "known_error": "It wasn't checked against measurement; in our tests larger cells changed it by up to 0.52 eV, and may change it by more where the two atoms aren't neighbours or leave their sites."}, "notes": ["An element's sites are numbered in the order in which the structure lists them."], "structure": {"cell": {"a": 3.819, "b": 12.393, "c": 18.948}, "sites": [["Sr", "8l", 0, 0.3482, 0.4019], ["Sr", "8l", 0, 0.352, 0.2109], ["Cu", "2a", 0, 0, 0], ["Cu", "4i", 0, 0, 0.1924], ["In", "4g", 0, 0.35, 0], ["In", "4i", 0, 0, 0.4177], ["N", "2b", 0, 0.5, 0.5], ["N", "8l", 0, 0.1506, 0.1944]], "relaxed_in": "r²SCAN", "starting_structure": "a measured one from the Crystallography Open Database"}, "values": {"energy_to_exchange_two_nearby_atoms_eV": null}, "ground_state": {"method": "r²SCAN", "program": "dft", "energy_above_hull_meV_per_atom": 0, "magnetic_order": "none"}, "notes_on_the_results": {"notes": ["Its energy isn't settled. Of the 26 atoms over 5.2 Å away, it moves 3 by more than the 0.5 Å that is allowed. The largest such move is In's 0.57 Å, so the supercell may be too small for it, or the crystal unstable. In a supercell of 60 atoms that repeats every 11.5 Å, the calculation gave 1.69 eV for the exchange of In1–Sr2 (4.00 Å). The swap is set against the supercell relaxed without it, which lies 0.03 eV above the undistorted crystal. The cell's net moment changed by 0.75 μB. A lone swap's energy in this crystal may be very different, so nothing here counts as a value. A learned potential (PET-OMat) gave DFT its first guess."]}, "run_times": {"this_property": ["The learned potential PET-OMat, relaxations of a supercell with an antisite pair (60 atoms, 14 defect positions): 83 s on 16 vCPUs (AMD EPYC).", "r²SCAN relaxation in a fixed cell, 17 runs (60 atoms, 16 k-points): from 33 s (7 steps) to 3.7 min (spin-polarised, 7 steps) on 16 vCPUs, summing to 27 min.", "r²SCAN single point, 30 runs: from 43 s (20 atoms, 375 k-points) to 5.2 min (60 atoms, 5×5×5 k-mesh) on 16 vCPUs, summing to 60 min.", "r²SCAN single point (20 atoms, 48 k-points): 19 s on 4 vCPUs (AMD EPYC).", "Together these used 24 vCPU-hours.", "Its runs, timed or not, include those on the perfect crystal."]}}